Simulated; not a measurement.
{"property": "formation energy and charge levels of a defect in a 2D semiconductor or insulator", "host": "monolayer WSe₂ (2H)", "formula": "WSe2", "defect": "an interstitial of Pt inside the layer", "symbol": "Pt_i", "series": ["Interstitials in monolayer WSe₂, with what is put in changing", "Monolayers with Pt as an interstitial, with the host changing"], "method": "Plane-wave PAW DFT in our DFT code, on a free-standing monolayer that repeats only in its plane, with no symmetry and no vibrations. r²SCAN+rVV10 made 106 rough relaxations in a cell of 48 sites at one k-point, from different sites, remade bonds, random moves and net spins, and from the lowest neutral shapes among 120 relaxations in the learned potential PET-MAD and in another. r²SCAN+rVV10 relaxed the lowest few at each charge in the main cell of 108 sites at Γ, and HSE06, which has no dispersion here, relaxed the lowest few of those, and each charge's shape at the next. r²SCAN+rVV10 also tried HSE06's lowest. rev-vdW-DF2 relaxed only r²SCAN+rVV10's lowest, or failing that HSE06's. Each of these three functionals has its own lattice, which is held. Forces were brought under 0.025 eV/Å. The charges from −2 to +2 were tried. The screened hybrid is a single point on HSE06's structure. It is r²SCAN with a share of exact exchange that follows the sheet's calculated screening, from 6% at short range to 100% at long range. Spin–orbit coupling is only in the values that name it, which are single points with any moment along the normal. Each listed charge's lowest state in the main cell was tested by our DFT code's search for lower electronic states. A charged cell is corrected to a lone defect by our own form of the dielectric-slab correction (after Komsa and others, Phys. Rev. X 4, 031044), with r²SCAN+rVV10's static polarisabilities and the far atoms' potentials.", "lab_check_and_known_error": "This kind missed its lab check for levels, sites and ionisation energies, and passed it for the type of doping. The levels were measured by tunnelling in Mo and W dichalcogenides on substrates, while these sheets are free, and are themselves uncertain by 0.1 to 0.35 eV. With spin–orbit shifts added, HSE06's one-electron levels missed 21 measured depths by 0.30 eV on average (14% of the gap, against a mark of 10%), mostly by being shallower, and ordered 87% of clearly different pairs rightly. Its charge transition levels missed 12 by 0.29 eV (15%), the screened hybrid's by 0.27 (14%), and both ordered only 55% rightly. HSE06 had the measured type of doping in 24 of 26 cases, and the site, shape or spin in 10 of 14, some of them measured on thicker crystals, and two hosts' ionisation energies missed by 3% on average. Before doubtful measurements were set aside those were 25 of 29, 10 of 15 and, for three hosts, 6%. No formation energy was checked against a measurement. In r²SCAN+rVV10, and mostly in Mo and W dichalcogenides, a cell about twice as large moved formation energies and levels by 0.02 eV on average (under 1% of the mean energy or gap), though a shallow carrier's can move by 0.2. In that functional VASP repeated 49 formation energies to 0.02 eV on average (0.7% of their mean size), and 99 levels to under 0.01 eV (0.3% of the gap). In 59 cases from across this kind, a search with three times the starts found an HSE06 state that was over 0.1 eV lower (4% of a typical gap) at 10 of 195 charges, by up to 0.85 eV, though at none in a Mo or W dichalcogenide.", "definitions": "A defect counts as named while its guests stay near their sites and no other atom leaves its own by most of a bond. Other defects of the same atoms, such as swaps, weren't searched in full. Charge transition levels are thermodynamic, between the lowest shapes and spins found at each charge, and include the weakly screened energy of charging a sheet in vacuum. Of the band gaps, only the screened hybrid's and G₀W₀'s have that energy too, so a level just beyond another method's edge (a negative depth) can be inside a free sheet's gap. The screened hybrid's depths can be a few tenths of an eV too large, as its gap is mostly wider than G₀W₀'s and lacks spin–orbit coupling. A substrate or a dielectric would narrow the gap, and make donors and acceptors shallower. A carrier spreads over the cell if its mean weight on the outer half of the atoms is over 60% of that on all. A charge that is only such a carrier isn't counted, and a method that doesn't hold a charge has no value for its levels. A defect that is positive at mid-gap acts as a donor, and one that is negative as an acceptor, while a neutral one may still be a deep trap. There two charges are given where a level lies within 0.1 eV, and a neutral defect's spread carrier counts as given up. The screening length is 2π times the in-plane polarisability. One-electron levels are Kohn–Sham eigenvalues above that method's valence band, aligned by the far atoms with no charge correction. They're among the ten bands on either side of the last filled one, less those that spread over the cell. Without spin or spin–orbit coupling each holds two electrons. HSE06's solid reservoirs have r²SCAN+rVV10's cells, which are scaled to its own minimum unless they hold layers, chains or molecules. In a limit that is rich in one of the host's elements, the monolayer sets the other's, and no further compound is considered. A method in which the monolayer is unstable against its elements has no such limits. Heights count from the bent sheet, and nearest atoms are in Å from the defect's middle, with z along the normal. Moments are Hirshfeld's. A small v is a vacancy.", "notes": ["HSE06 suits metals poorly, so its formation energies that rest on metallic Pt are less sure, though the levels don't rest on that. In HSE06, r²SCAN+rVV10 and rev-vdW-DF2 that metal has a cohesion of about 4.9, 6.1 and 5.9 eV an atom.", "In HSE06 and r²SCAN+rVV10 neutral Pt_i is metastable, since the same atoms are lower as another defect, which is described at the end. No barrier between them was calculated, and no other neutral value is of that form.", "In HSE06 the level to the charge +2 lies well inside the valence band, and isn't listed.", "In HSE06 the level to the charge -2 lies well inside the conduction band, and isn't listed."], "host_values": {"lattice_constants_Å": {"HSE06": [3.287], "r²SCAN+rVV10": [3.299], "rev-vdW-DF2": [3.304]}, "bonds_in_HSE06_Å": {"W–Se": [2.52]}, "band_gap_eV": {"HSE06": 2.08, "screened hybrid": 2.58, "r²SCAN+rVV10": 1.7, "rev-vdW-DF2": 1.6, "r²SCAN+rVV10 with spin–orbit coupling": 1.41, "G₀W₀ from r²SCAN, on HSE06's structure": 2.35}, "valence_band_from_the_vacuum_eV": {"HSE06": -5.47, "screened hybrid": -5.77, "r²SCAN+rVV10": -5.34, "rev-vdW-DF2": -5.31, "r²SCAN+rVV10 with spin–orbit coupling": -5.09}, "static_screening_length_in_r²SCAN+rVV10_Å": 44.1, "formation_energy_eV_per_formula_unit": {"HSE06": -1.94, "r²SCAN+rVV10": -1.62, "rev-vdW-DF2": -1.48}}, "formation_energy_when_neutral_eV": {"caution": "Some of these results are doubtful; see the notes after them.", "from fcc Pt": {"HSE06": 4.3, "r²SCAN+rVV10": 4.41, "rev-vdW-DF2": 4.21}, "notes_on_the_results": {"caution": ["At the charge 0 the same atoms were 1.4 eV lower as another defect, in HSE06, which isn't counted."]}}, "energy_released_as_the_free_neutral_atom_joins_the_sheet_eV": {"HSE06": 0.55, "r²SCAN+rVV10": 1.69, "rev-vdW-DF2": 1.69}, "charge_with_the_Fermi_level_at_mid_gap": {"HSE06": "0", "screened hybrid": "0", "r²SCAN+rVV10": "0", "rev-vdW-DF2": "0"}, "charges_stable_within_the_gap": {"HSE06": [1, 0, -1], "screened hybrid": [1, 0, -1]}, "charge_transition_levels": [{"transition": "(+1/0)", "caution": "Some of these results are doubtful; see the notes after them.", "from_the_vacuum_eV": {"HSE06": -5.27, "screened hybrid": -5.3, "r²SCAN+rVV10": -5.32, "rev-vdW-DF2": -5.36, "r²SCAN+rVV10 with spin–orbit coupling": -5.29}, "above_the_valence_band_eV": {"HSE06": 0.2, "screened hybrid": 0.46, "r²SCAN+rVV10": 0.02, "rev-vdW-DF2": -0.05, "r²SCAN+rVV10 with spin–orbit coupling": -0.2}, "below_the_conduction_band_eV": {"HSE06": 1.88, "screened hybrid": 2.11, "r²SCAN+rVV10": 1.68, "rev-vdW-DF2": 1.65, "r²SCAN+rVV10 with spin–orbit coupling": 1.61}, "notes_on_the_results": {"caution": ["At the charge +1 the same atoms were 0.7 eV lower as another defect, in r²SCAN+rVV10's rough search, though against the neutral state the counted one then gained most of that in the main cell. At the charge 0 the same atoms were 1.4 eV lower as another defect, in HSE06, which isn't counted."]}}, {"transition": "(0/-1)", "caution": "Some of these results are doubtful; see the notes after them.", "from_the_vacuum_eV": {"HSE06": -3.76, "screened hybrid": -3.78, "r²SCAN+rVV10": -3.77, "rev-vdW-DF2": -3.81, "r²SCAN+rVV10 with spin–orbit coupling": -3.77}, "above_the_valence_band_eV": {"HSE06": 1.71, "screened hybrid": 1.99, "r²SCAN+rVV10": 1.57, "rev-vdW-DF2": 1.5, "r²SCAN+rVV10 with spin–orbit coupling": 1.32}, "below_the_conduction_band_eV": {"HSE06": 0.36, "screened hybrid": 0.59, "r²SCAN+rVV10": 0.13, "rev-vdW-DF2": 0.1, "r²SCAN+rVV10 with spin–orbit coupling": 0.09}, "notes_on_the_results": {"caution": ["At the charge 0 the same atoms were 1.4 eV lower as another defect, in HSE06, which isn't counted. At the charge -1 the same atoms were 1.7 eV lower as another defect, in r²SCAN+rVV10's rough search, which isn't counted."]}}], "agreement_of_the_methods": "HSE06, r²SCAN+rVV10 and rev-vdW-DF2 agree on the sign of the formation energy from the elements, and span 0.20 eV, or 5% of the largest. HSE06, screened hybrid, r²SCAN+rVV10 and rev-vdW-DF2 agree on its charge at mid-gap. From the vacuum, the 4 functionals' (+1/0) levels span 0.09 eV, or 4% of HSE06's gap. From the vacuum, the 4 functionals' (0/-1) levels span 0.05 eV, or 2% of HSE06's gap.", "states": [{"charge": 1, "method": "HSE06", "net_spin_μB": 1, "structure": "One Pt lies 0.08 Å beyond the sheet's outer plane of atoms, in a hollow, with 3 Se at 2.29, 2.36 and 2.49 Å and 3 W at 2.47, 2.71 and 2.86 Å. Of the host's atoms, these have drawn apart: Se–W from 2.52 to 3.56 Å. The sheet bends by 0.2 Å across the cell.", "largest_moments_μB": ["W 0.29", "W 0.21", "Pt 0.20", "W 0.16"], "Bader_charges_e": ["Pt -0.52"], "one_electron_levels_in_the_gap_eV": {"HSE06": ["0.04: up, filled, 65% on W, 27% on Se, 8% on Pt", "1.50: up, empty, 58% on W, 36% on Se, 6% on Pt", "1.59: up, empty, 65% on W, 30% on Se", "1.90: up, empty, 66% on W, 31% on Se", "2.00: up, empty, 70% on W, 29% on Se", "0.74: down, empty, 54% on W, 27% on Se, 19% on Pt", "1.62: down, empty, 59% on W, 34% on Se, 7% on Pt", "1.78: down, empty, 64% on W, 34% on Se"], "r²SCAN+rVV10 with spin–orbit coupling": ["0.20: empty", "0.88: empty", "0.97 (×2): empty", "1.07: empty", "1.29: empty"]}, "charge_correction_eV": 0.75, "nearest_atoms": ["Pt 0.00 0.00 -1.95", "Se -1.48 1.72 -2.28", "Se 0.55 -2.30 -2.01", "W -1.31 -1.17 -0.22", "Se 2.24 1.09 -1.96", "W 0.38 2.20 -0.41", "W 2.13 -1.00 -0.32", "Se -1.22 0.97 1.17", "Se -2.98 -1.99 -1.84", "Se 0.43 -1.85 1.43", "Se 1.93 1.00 1.27"], "next_states_found": [{"higher_by_eV": {"HSE06": 0.77}, "net_spin_μB": 1, "structure": "One W lies 0.23 Å from the sheet's middle plane, in a hollow, with 1 Pt at 2.45 Å, 6 Se at 2.50 (×2), 2.63 (×2), 2.68 and 2.70 Å and 4 W at 2.51 (×2) and 3.76 (×2) Å. One Pt lies 0.74 Å along the normal and 0.67 Å sideways from a site of W, with 4 Se at 2.40, 2.45 and 2.57 (×2) Å and 3 W at 2.45 and 2.84 (×2) Å. From it, that site's other neighbours are 2 Se at 3.67 Å. The sheet bends by 0.2 Å across the cell."}, {"higher_by_eV": {"HSE06": 0.9}, "net_spin_μB": 1, "structure": "One W lies in the sheet's middle plane, in a hollow, with 1 Pt at 2.46 Å, 6 Se at 2.48 (×2) and 2.64 (×4) Å and 3 W at 2.50, 2.53 and 3.65 Å. One Pt lies 1.12 Å sideways from a site of W, with 4 Se at 2.39 (×2) and 2.51 (×2) Å and 4 W at 2.46, 2.65, 2.69 and 3.52 Å. From it, that site's other neighbours are 2 Se at 3.71 Å. Of the host's atoms, these have drawn together: W–W from 3.29 to 2.93 Å."}]}, {"charge": 0, "method": "HSE06", "net_spin_μB": 0, "structure": "One Pt lies 1.45 Å from the sheet's middle plane, in a hollow, with 3 Se at 2.33, 2.38 and 2.54 Å and 3 W at 2.35, 2.61 and 2.74 Å. Of the host's atoms, these have drawn apart: Se–W from 2.52 to 3.65 Å. The sheet bends by 0.2 Å across the cell.", "Bader_charges_e": ["Pt -0.60"], "one_electron_levels_in_the_gap_eV": {"HSE06": ["0.29: filled, 55% on W, 30% on Se, 14% on Pt", "1.74: empty, 64% on W, 33% on Se", "1.84: empty, 59% on W, 33% on Se, 8% on Pt"], "r²SCAN+rVV10 with spin–orbit coupling": ["0.12 (×2): filled", "1.08 (×2): empty", "1.19 (×2): empty"]}, "nearest_atoms": ["Pt 0.00 0.00 -1.67", "Se -1.41 1.74 -2.31", "W -1.34 -1.21 -0.17", "Se 0.61 -2.27 -2.03", "Se 2.25 1.12 -2.01", "W 0.40 2.25 -0.42", "W 2.18 -0.99 -0.34", "Se -1.20 0.99 1.18", "Se -2.99 -2.01 -1.82", "Se 0.47 -1.85 1.43", "Se 1.95 1.01 1.24", "W -2.92 2.07 -0.27"], "next_states_found": [{"higher_by_eV": {"HSE06": 1.36}, "net_spin_μB": 2, "structure": "One W lies 0.20 Å from the sheet's middle plane, in a hollow, with 1 Pt at 2.46 Å, 6 Se at 2.50 (×2), 2.60 (×2) and 2.70 (×2) Å and 4 W at 2.52 (×2) and 3.77 (×2) Å. One Pt lies 0.70 Å along the normal and 0.72 Å sideways from a site of W, with 4 Se at 2.39, 2.41 and 2.64 (×2) Å and 3 W at 2.46 and 2.81 (×2) Å. From it, that site's other neighbours are 2 Se at 3.65 Å. The sheet bends by 0.2 Å across the cell."}]}, {"charge": -1, "method": "HSE06", "net_spin_μB": 1, "structure": "One Pt lies 1.60 Å from the sheet's middle plane, in a hollow, with 3 Se at 2.33 (×2) and 2.57 Å and 3 W at 2.44 and 2.75 (×2) Å. Of the host's atoms, these have drawn apart: Se–W from 2.52 to 3.41 Å (×2). The sheet bends by 0.2 Å across the cell.", "largest_moments_μB": ["W 0.80", "Pt 0.06", "W -0.05", "W 0.05", "W -0.05", "W 0.05"], "Bader_charges_e": ["Pt -0.57"], "one_electron_levels_in_the_gap_eV": {"HSE06": ["0.61: up, filled, 54% on W, 28% on Se, 18% on Pt", "0.89: up, filled, 61% on W, 33% on Se, 7% on Pt", "1.82: up, empty, 57% on W, 37% on Se, 6% on Pt", "0.00: down, filled, 55% on W, 34% on Se, 12% on Pt", "0.63: down, filled, 52% on W, 30% on Se, 19% on Pt", "2.05: down, empty, 59% on W, 37% on Se"], "r²SCAN+rVV10 with spin–orbit coupling": ["0.27: filled", "0.34: filled", "0.87: filled", "1.21: empty", "1.29: empty", "1.38: empty"]}, "charge_correction_eV": 0.75, "nearest_atoms": ["Pt 0.00 0.00 -1.79", "Se 0.84 -2.13 -2.20", "Se -1.43 1.79 -2.20", "W -1.48 -0.85 -0.04", "Se 2.22 1.28 -1.97", "W 0.39 2.34 -0.39", "W 2.22 -0.83 -0.39", "Se -3.02 -1.74 -1.74", "Se -1.21 1.22 1.33", "Se 0.45 -1.66 1.33", "Se 1.97 1.14 1.24"]}], "lowest_neutral_shapes_of_the_search": [{"method": "r²SCAN+rVV10, roughly, in the small cell", "above_the_lowest_eV": 0.0, "net_spin_μB": 0, "structure": "One Pt lies 1.33 Å from the sheet's middle plane, in a hollow, with 3 Se at 2.33, 2.38 and 2.54 Å and 3 W at 2.34, 2.59 and 2.71 Å. Of the host's atoms, these have drawn apart: Se–W from 2.53 to 3.66 Å."}, {"method": "r²SCAN+rVV10, roughly, in the small cell", "above_the_lowest_eV": 0.56, "net_spin_μB": 2, "structure": "One Pt lies 1.51 Å from the sheet's middle plane, in a hollow, with 3 Se at 2.33 (×2) and 2.57 Å and 3 W at 2.44, 2.74 and 2.77 Å. Of the host's atoms, these have drawn together: W–W from 3.30 to 2.94 Å. Of the host's atoms, these have drawn apart: Se–W from 2.53 to 3.28 Å and Se–W from 2.53 to 3.51 Å."}, {"method": "r²SCAN+rVV10, roughly, in the small cell", "above_the_lowest_eV": 1.06, "net_spin_μB": 0, "structure": "One W lies 0.48 Å along the normal and 0.93 Å sideways from a site of W, with 1 Pt at 2.40 Å, 6 Se at 2.44 (×2), 2.73, 2.84 (×2) and 3.02 Å and 4 W at 2.73 (×2), 3.55 and 3.57 Å. From it, that site's other neighbours are 1 Se at 4.57 Å. One Pt lies 1.38 Å along the normal and 0.53 Å sideways from a site of W, with 4 Se at 2.30, 2.42, 2.44 and 3.02 Å and 3 W at 2.40, 3.02 and 3.07 Å."}, {"method": "r²SCAN+rVV10, roughly, in the small cell", "above_the_lowest_eV": 1.21, "net_spin_μB": 0, "structure": "One W lies 0.06 Å from the sheet's middle plane, in a hollow, with 7 Se at 2.50, 2.52, 2.54, 2.68, 2.72, 2.78 and 3.37 Å, 4 W at 2.54 (×2), 3.69 and 3.74 Å and 1 Pt at 2.58 Å. One Pt lies 0.72 Å from the sheet's middle plane, in a hollow, with 4 Se at 2.39, 2.46, 2.50 and 2.59 Å and 3 W at 2.58 (×2) and 2.59 Å. A site of W is empty, and around it Se–Se is 3.25, 3.28, 3.36, 3.48, 3.60, 3.65, 3.67, 3.73 and 4.20 Å, against 3.30 and 3.33 Å in the perfect sheet."}], "the_same_neutral_atoms_as_another_defect": {"lower_by_eV": {"HSE06": 1.39, "r²SCAN+rVV10": 1.0}, "method": "HSE06", "net_spin_μB": 0, "structure": "One Pt lies 1.22 Å beyond the sheet's outer plane of atoms, in line with a site of W along the normal, with 3 Se at 2.40 Å and 1 W at 2.78 Å."}, "run_times": ["r²SCAN+rVV10 single point in our DFT code (48 atoms): 18 s on 4 vCPUs (AMD EPYC).", "r²SCAN+rVV10 rough relaxations of the search, up to eight in turn, in our DFT code, 25 runs (49 atoms): 92 to 2,683 s each on 4 vCPUs (AMD EPYC, Intel Xeon).", "relaxations with a learned potential, and not DFT (49 atoms): 10 s on one shared H100.", "relaxations with the learned potential PET-MAD, and not DFT (49 atoms): 125 s on 16 vCPUs (AMD EPYC).", "r²SCAN+rVV10 single point in our DFT code, 7 runs (108 to 109 atoms): 47 to 297 s each on 16 vCPUs (AMD EPYC, Intel Xeon).", "r²SCAN+rVV10 relaxation in our DFT code, 15 runs (109 atoms): 125 to 1,203 s each on 16 vCPUs (AMD EPYC, Intel Xeon).", "HSE06 single point in our DFT code (108 atoms): 14 s on one H200.", "HSE06 relaxation in our DFT code, 13 runs (109 atoms): 15 to 46 s each on one H100.", "HSE06 relaxation in our DFT code, 5 runs (109 atoms): 142 to 1,007 s each on 16 vCPUs (AMD EPYC, Intel Xeon).", "r²SCAN+rVV10 search for a lower electronic state in our DFT code, 7 runs (109 atoms): 457 to 1,857 s each on 16 vCPUs (AMD EPYC, Intel Xeon).", "HSE06 search for a lower electronic state in our DFT code, 8 runs (109 atoms): 48 to 65 s each on one H100.", "screened hybrid single point in our DFT code (108 atoms): 36 s on one H200.", "screened hybrid single point with a search for a lower electronic state in our DFT code, 5 runs (109 atoms): 63 to 182 s each on one H100.", "rev-vdW-DF2 single point in our DFT code (108 atoms): 27 s on 16 vCPUs (AMD EPYC).", "rev-vdW-DF2 relaxation with a search for a lower electronic state in our DFT code, 5 runs (109 atoms): 138 to 850 s each on 16 vCPUs (AMD EPYC, Intel Xeon).", "r²SCAN+rVV10 spin–orbit single point in our DFT code (108 atoms): 15 s on one H200.", "r²SCAN+rVV10 spin–orbit single point with a search for a lower electronic state in our DFT code, 5 runs (109 atoms): 29 to 91 s each on one H100."]}